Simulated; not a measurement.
{"formula": "Cs6K7", "space_group": "P6_3/mmc", "property": "Bader charges", "method": {"name": "r²SCAN, with Bader's analysis of the density", "program": "our DFT code", "known_error": "In our tests on over 100 crystals, our DFT code's and VASP's mean charges of an element differed by 0.01 e in the median, and by about 0.3 e at most, in perchlorates, where our DFT code's match a calculation with all the electrons."}, "notes": ["Sites are numbered by element in the order of the structure's list, and are given only where an element's atoms differ by 0.05 e or more.", "A Bader charge is not an oxidation state: in a salt it's usually smaller, and in an alloy it also counts how the atoms share the space.", "Our own script averages the atoms' charges, and gives any maximum of the density on a bond between two like atoms of a non-metal or metalloid to those atoms.", "Electrons between the atoms, as in an electride, count as an atom's unless the density has a maximum there."], "structure": {"cell": {"a": 9.313, "c": 33.826}, "sites": [["Cs", "2b", 0, 0, 0.25], ["Cs", "2c", "1/3", "2/3", 0.25], ["Cs", "4f", "1/3", "2/3", 0.5228], ["Cs", "4f", "1/3", "2/3", 0.6768], ["K", "2a", 0, 0, 0], ["K", "12k", 0.1675, 0.335, 0.1127]], "relaxed_in": "r²SCAN", "starting_structure": "a calculated one from the Materials Project"}, "values": {"mean_charges_e": {"Cs": 0.37, "K": -0.19}, "charges_of_unlike_sites_e": {"Cs1": 0.35, "Cs2": 0.4, "Cs3": 0.48, "Cs4": 0.26, "K1": -0.05, "K2": -0.22}, "mean_basin_volumes_Å3": {"Cs": 85.9, "K": 100.0}, "electrons_outside_the_atoms_per_formula_unit": 0.86}, "ground_state": {"method": "r²SCAN", "program": "our DFT code", "energy_above_hull_meV_per_atom": 2, "magnetic_order": "none"}, "notes_on_the_results": {"notes": ["The density has maxima away from the nuclei, whose 0.86 electrons per formula unit belong to no atom.", "The basins leave out 4% of the cell, where the density is under 0.001 electrons per bohr³ or belongs to no atom."]}, "run_times": {"this_property": ["Our DFT code, r²SCAN single point with Bader charges (26 atoms, 54 k-points): 58 s on 16 vCPUs (AMD EPYC)."]}}